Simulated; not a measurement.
{"formula": "Y3Cu3Sb4", "space_group": "I-43d", "property": "point defect", "of": {"defect": "Pr on Y's site"}, "method": {"name": "r²SCAN supercell at one k-point, searched from several starting structures in PBEsol, corrected for its size, and set against HSE06's band edges, with the 4f electrons of Pr held in the core, as many as Pr³⁺ has", "program": "VASP 6.6.1, with our DFT code for the band edges and the permittivity, and pydefect 0.10.1 for the correction", "known_error": "This sort of defect wasn't checked systematically, but donors' levels deeper than 0.1 eV were 0.4 eV from measured ones on average, and anion vacancies' 0.6 eV; any level at which the 4f shell of Pr gains or loses an electron is missing, and so is any charge that needs one; formation energies were 0.5 eV off for Schottky and Frenkel pairs, nearly all in halides, and a like calculation of neutral oxygen vacancies was 0.8 eV off."}, "notes": ["Charges from +2 to −2 were calculated, in a supercell of 60 atoms whose images lie 9.6 Å apart. There, at one mean-value k-point, away from Γ, VASP relaxed 15 defect structures with PBEsol, and then, with r²SCAN, the best at each charge that the defect held. A relaxation stops, often at its first step in the second functional, once it is predicted to gain under 4 meV more in the first or 8 meV in the second, and that gain is counted. One that runs out of steps may have up to 50 meV left. The size correction (after Kumagai and Oba) uses a static permittivity of 28, from our DFT code's perturbation theory with r²SCAN. That functional gives this crystal a direct gap of only 0.48 eV, so the permittivity is a rough one, from a coarse k-mesh that avoids the points of high symmetry.", "The 4f electrons of Pr are held in the core, so any band edge, level or trapping that they would bring is left out.", "An electron that might trap itself beside it wasn't sought. Only the nearest neighbours are listed, so longer bonds may be left out."], "caution": "The crystal's structure or ground state is in some doubt; see the notes after the results.", "structure": {"cell": {"a": 9.569}, "sites": [["Y", "12a", 0.375, 0, 0.25], ["Cu", "12b", 0.875, 0, 0.25], ["Sb", "16c", 0.0782, 0.0782, 0.0782]], "relaxed_in": "r²SCAN", "starting_structure": "a calculated one from the Materials Project"}, "values": {"host_band_gap_eV": 0.63, "stable_charges": [0], "transition_levels": [], "formation_energy_with_fermi_level_at_valence_band_top_eV": {"0": 0.22}, "formation_energy_with_fermi_level_in_mid_gap_eV": 0.22, "growth_for_these_energies": {"favours_the_defect": "most", "chemical_potentials_from_elements_at_0_K_eV": {"Pr": -3.1, "Y": -2.8}, "in_equilibrium_with": ["the phases into which the crystal would decompose, in its place", "solid YCuSb₂ from the Materials Project", "solid PrCuSb₂ from the Materials Project"]}}, "ground_state": {"method": "r²SCAN", "program": "our DFT code", "energy_above_hull_meV_per_atom": 8, "magnetic_order": "none"}, "notes_on_the_results": {"notes": ["Aligned by the mean electrostatic potential, HSE06's valence-band top lies 0.18 eV below r²SCAN's, and its conduction-band bottom 0.02 eV above r²SCAN's, whose gap is 0.44 eV with the supercell's settings. These values leave out spin–orbit coupling, which narrows the ground state's gap by 0.09 eV. Unless it is said below, a deep level stays put while those edges move, so its depth changes by that edge's shift.", "The defect is neutral at every Fermi level, with no level in the gap.", "At a charge of 0, it has 4 Cu at 2.97 Å and 8 Sb at 3.29 to 3.39 Å, where Y had 4 Cu at 2.93 Å and 8 Sb at 3.26 to 3.37 Å.", "These energies put the crystal 8 meV per atom above its competing phases of other formulas, which is within the functional's error, so it is taken as level with them, which narrows the chemical potentials' range or fixes them.", "The remaining notes are on the crystal's structure and ground state.", "In r²SCAN, a gap as narrow as this crystal's is often half the real one, or less."]}, "run_times": {"this_property": ["Our DFT code, r²SCAN single point (20 atoms, 3×3×3 k-mesh): 8 s on 4 vCPUs (Intel Xeon 6975P-C).", "Our DFT code, HSE06 single point with band energies (20 atoms, 32 k-points, bands at 1 k-point): 2.5 min on 16 vCPUs (AMD EPYC).", "Our DFT code, r²SCAN single point with band energies (20 atoms, 4×4×4 k-mesh, bands at 4 k-points): 22 s on 4 vCPUs (AMD EPYC).", "Our DFT code, r²SCAN DFPT permittivity and Born charges with their ground state (20 atoms, 3×3×3 k-mesh): 4.9 min on 16 vCPUs (AMD EPYC).", "Our DFT code, r²SCAN DFPT Γ-point phonons with their ground state (20 atoms, 3×3×3 k-mesh): 21 min on 16 vCPUs (AMD EPYC).", "pydefect, finite-size charge corrections, 12 runs: 2 to 3 s each on 4 vCPUs, summing to 25 s.", "Its runs, timed or not, include those on the perfect crystal, and any on an element, but not those behind its hull of competing phases."]}}